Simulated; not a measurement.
{"formula": "Cu2O3", "space_group": "Cmmm", "property": "phonon spectrum", "method": {"name": "harmonic phonons by finite displacements in r²SCAN", "program": "The DFT code for the forces and phonopy 4.13 for the interpolation, with our own scripts for the force constants and sums", "known_error": "In our tests on crystals that r²SCAN makes magnetic metals, the highest optical frequency at Γ, without any longitudinal shift, was typically 4% from the measured one and at worst 19% (12 crystals), but it gave a stable ferromagnet (hcp Co) a large imaginary mode in two programs."}, "notes": ["The force constants are from frozen waves at 9 distinct wavevectors, on a superlattice that is at least 11 Å across.", "The electrons are smeared by 0.15 eV, which weakens any anomaly that comes from the Fermi surface.", "The sums over the modes are given whether or not the crystal survives to each temperature, and leave out anharmonicity, thermal expansion, the electrons' part and the spins' part.", "The k-points can move a metal's low modes far: in our tests a denser mesh raised one by half in one metal, and made a large imaginary one real in another.", "The spectrum is that of this magnetic state, and weak moments that the real metal lacks could hide an instability.", "An instability that the Fermi surface causes between the calculated wavevectors could be missed, as could a weak one to a uniform strain.", "The Debye temperature is that of a Debye spectrum with the same mean frequency, and can lie far from the usual one, which rests on the sound waves.", "The dispersion's lines are in the reciprocal axes of the conventional cell, and run from Γ up to the wave that doubles the primitive cell. A point with * is interpolated, which is least sure for the lowest branches, and can make a real mode imaginary.", "Wavevectors q are in the reciprocal axes of the conventional cell. After ≡ comes the shortest equivalent one.", "The remaining notes are on the crystal's structure and ground state.", "Without a U, r²SCAN can turn an insulating oxide or halide with moments into a metal.", "r²SCAN can give a metal moments that are too large, or that the real one lacks, and can choose the wrong order."], "caution": "Some of these results are doubtful; see the notes after them.", "values": {"has_imaginary_modes": false, "highest_frequency_cm-1": 752, "optical_frequencies_at_gamma_cm-1": [119, 122, 132, 145, 164, 164, 195, 210, 276, 276, 348, 358, 372, 377, 392, 406, 434, 455, 493, 532, 552, 566, 593, 628, 674, 681, 702], "frequencies_at_zone_boundary_cm-1": {"q = (1/2, 1/2, 0)": [61, 83, 90, 93, 106, 145, 148, 152, 188, 214, 218, 252, 279, 328, 330, 356, 400, 412, 433, 437, 445, 503, 529, 552, 553, 581, 631, 678, 684, 714], "q = (1, 0, 0) ≡ (0, 1, 0)": [62, 69, 80, 104, 111, 122, 164, 168, 181, 200, 240, 253, 269, 330, 364, 372, 403, 404, 426, 437, 459, 502, 531, 547, 550, 556, 638, 681, 687, 724], "q = (1, 0, 1/2)": [136, 141, 155, 170, 192, 195, 220, 221, 230, 257, 265, 322, 330, 335, 339, 340, 369, 400, 429, 434, 475, 495, 520, 525, 550, 562, 579, 608, 712, 752], "q = (1/2, 1/2, 1/2)": [137, 141, 148, 153, 167, 196, 213, 217, 246, 251, 294, 322, 326, 328, 333, 349, 376, 393, 415, 450, 476, 499, 522, 523, 537, 568, 583, 636, 697, 734], "q = (0, 0, 1/2)": [138, 141, 159, 172, 176, 203, 215, 220, 226, 241, 296, 319, 322, 341, 349, 355, 367, 383, 392, 466, 472, 501, 524, 525, 528, 542, 630, 650, 666, 718]}, "dispersion_cm-1": {"(ζ, 0, 0)": {"ζ = 0": [0, 0, 0, 119, 122, 132, 145, 163, 164, 195, 210, 276, 276, 348, 358, 372, 377, 392, 406, 434, 455, 493, 532, 552, 566, 593, 628, 674, 681, 702], "ζ = 1/2*": [59, 74, 95, 101, 135, 139, 140, 153, 183, 189, 245, 250, 264, 330, 339, 375, 388, 409, 431, 435, 438, 504, 531, 553, 557, 578, 632, 679, 684, 713], "ζ = 1": [62, 69, 80, 104, 111, 122, 164, 168, 181, 200, 240, 253, 269, 330, 364, 372, 403, 404, 426, 437, 459, 502, 531, 547, 550, 556, 638, 681, 687, 724]}, "(0, ζ, 0)": {"ζ = 0": [0, 0, 0, 119, 122, 132, 145, 163, 164, 195, 210, 276, 276, 348, 358, 372, 377, 392, 406, 434, 455, 493, 532, 552, 566, 593, 628, 674, 681, 702], "ζ = 1/2*": [47, 50, 100, 107, 112, 127, 139, 157, 184, 185, 215, 252, 316, 331, 339, 371, 392, 416, 421, 437, 439, 498, 531, 550, 561, 575, 633, 678, 684, 713], "ζ = 1": [62, 69, 80, 104, 111, 122, 164, 168, 181, 200, 240, 253, 269, 330, 364, 372, 403, 404, 426, 437, 459, 502, 531, 547, 550, 556, 638, 681, 687, 724]}, "(0, 0, ζ)": {"ζ = 0": [0, 0, 0, 119, 122, 132, 145, 163, 164, 195, 210, 276, 276, 348, 358, 372, 377, 392, 406, 434, 455, 493, 532, 552, 566, 593, 628, 674, 681, 702], "ζ = 1/4": [83, 92, 130, 147, 156, 158, 183, 190, 230, 246, 257, 276, 291, 316, 332, 344, 357, 421, 452, 476, 483, 488, 495, 511, 528, 544, 649, 649, 675, 700], "ζ = 1/2": [138, 141, 159, 172, 176, 203, 215, 220, 226, 241, 296, 319, 322, 341, 349, 355, 367, 383, 392, 466, 472, 501, 524, 525, 528, 542, 630, 650, 666, 718]}}, "density_of_states": {"bin_width_cm-1": 40, "percent_of_modes": [0, 2, 4, 11, 8, 7, 6, 5, 9, 6, 5, 6, 7, 9, 2, 3, 3, 5, 1]}, "mean_frequency_cm-1": 362, "mean_frequency_by_element_cm-1": {"Cu": 252, "O": 436}, "debye_temperature_of_the_mean_frequency_K": 695, "widest_gap_cm-1": 0, "zero_point_energy_meV_per_atom": 67.4, "vibrational_free_energy_meV_per_atom": {"50 K": 67, "100 K": 66, "200 K": 58, "298 K": 43, "600 K": -40, "1000 K": -206}, "vibrational_entropy_J_per_K_mol_atoms": {"50 K": 1.0, "100 K": 4.1, "200 K": 11.6, "298 K": 18.4, "600 K": 33.4, "1000 K": 45.5}, "isochoric_heat_capacity_J_per_K_mol_atoms": {"50 K": 2.3, "100 K": 7.2, "200 K": 14.8, "298 K": 19.0, "600 K": 23.1, "1000 K": 24.3}, "isochoric_specific_heat_at_298_K_J_per_g_K": 0.542, "mean_on_site_force_constant_N_per_m": {"Cu": 322, "O": 205}, "rms_displacement_along_one_axis_at_298_K_Å": {"Cu": 0.072, "O": 0.084}, "rms_displacement_along_one_axis_at_0_K_Å": {"Cu": 0.038, "O": 0.056}, "rms_displacement_by_axis_at_298_K_Å": {"Cu": {"a": 0.084, "b": 0.065, "c": 0.066}, "O": {"a": 0.093, "b": 0.079, "c": 0.08}}}, "structure": {"cell": {"a": 7.301, "b": 9.438, "c": 2.867}, "sites": [["Cu", "2a", 0, 0, 0], ["Cu", "2b", 0.5, 0, 0], ["Cu", "4f", 0.25, 0.25, 0.5], ["O", "4j", 0, 0.1301, 0.5], ["O", "8p", 0.1804, 0.3686, 0]], "relaxed_in": "r²SCAN", "starting_structure": "a calculated one from the Alexandria database"}, "ground_state": {"method": "r²SCAN", "program": "dft", "energy_above_hull_meV_per_atom": 79, "magnetic_order": "ferromagnetic", "kind_of_order_is_decided_in_this_method": false}, "notes_on_the_results": {"notes": ["The zone's boundary is listed only where a wave doubles the cell. The softest mode there has 68% of its kinetic energy on Cu and 32% on O, and moves the atoms mostly along c.", "The spectrum has no gap wider than 6 cm⁻¹.", "It's calculated as a metal, without LO–TO splitting, so if the real crystal has a gap, the top of each band of modes may be too low.", "The forces are those of its calculated ferromagnetic order at 0 K.", "The remaining notes are on the crystal's structure and ground state.", "Another structure of this formula, one from the Materials Project in space group Fdd2, lies 6 meV per atom below the crystal.", "The magnetic order is undecided, since the lowest states are too close to rank with confidence."]}, "run_times": {"this_property": ["r²SCAN single point, 67 runs (spin-polarised): from 11 s (10 atoms, 576 k-points) to 4.1 min (20 atoms, 288 k-points) on 16 vCPUs, summing to 93 min.", "phonopy, phonon spectrum and thermal properties from given force constants (10 atoms): 1 s on 4 vCPUs (AMD EPYC).", "phonopy, phonon density of states from given force constants (10 atoms): 1 s on 4 vCPUs (AMD EPYC).", "phonopy, phonon dispersion from given force constants (10 atoms): 1 s on 4 vCPUs (AMD EPYC).", "Together these used 25 vCPU-hours."]}}